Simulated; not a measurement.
{"formula": "Rb3PbNi2F9", "space_group": "P-3m1", "property": "refractive index and optical absorption", "method": {"name": "r²SCAN+U by independent particles, moved to HSE06's gap, without excitons, local fields, phonons or spin–orbit coupling", "program": "dft", "known_error": "We have no test on magnets, and in our tests on 54 other crystals with direct gaps over 1.2 eV, it missed the refractive index measured below the gap by 3% on average."}, "notes": ["In a magnet one shift for all transitions is crude, and those within an ion's own shell, which colour many such crystals, are missing. If p, d or f levels of Pb form a band edge, spin–orbit coupling mixes them, which can brighten a weak or forbidden transition, though not one that parity forbids.", "Spin–orbit coupling, which is left out, narrows the band gap by an estimated 0.25 eV, and may move the onsets by as much.", "The onsets share the error of HSE06's gap. In our tests on 44 magnetic insulators of 3d metals, HSE06 missed the measured gap, mostly an edge of absorption, by 0.7 eV on average, and was usually too wide.", "The remaining notes are on the crystal's structure and ground state.", "In our tests on five chlorides and bromides, the gap in r²SCAN with a U was up to 1.5 eV too narrow. We have tested no fluoride, whose gap may be several eV too narrow.", "With spin–orbit coupling a gap in r²SCAN+U is usually too narrow, so it needn't be nearer the real one than the gap without.", "r²SCAN+U can choose the wrong magnetic order, or give one to a crystal that really has none."], "values": {"refractive_index_at_long_wavelengths": 1.59, "electronic_permittivity": 2.53, "refractive_index_at_589_nm": 1.61, "birefringence_at_long_wavelengths": 0.006, "birefringence_at_589_nm": 0.006, "abbe_number": 48, "onset_of_direct_absorption_at_1_per_μm_eV": 5.71, "onset_above_band_gap_eV": 0.11, "onset_of_direct_absorption_at_10_per_μm_eV": 5.76, "direct_absorption_at_589_nm_per_μm": 0, "efficiency_of_an_ideal_solar_cell_0.5_μm_thick_by_direct_absorption_percent": 0.0}, "structure": {"cell": {"a": 6.015, "c": 7.61}, "sites": [["Rb", "1a", 0, 0, 0], ["Rb", "2d", "1/3", "2/3", 0.3102], ["Pb", "1b", 0, 0, 0.5], ["Ni", "2d", "1/3", "2/3", 0.8521], ["F", "3e", 0.5, 0, 0], ["F", "6i", 0.1795, 0.8205, 0.6966]], "relaxed_in": "r²SCAN+U (U = 2.4 eV on Ni)", "starting_structure": "a calculated one from the Alexandria database"}, "ground_state": {"method": "r²SCAN+U", "program": "dft", "energy_above_hull_meV_per_atom": 24, "magnetic_order": "antiferromagnetic"}, "notes_on_the_results": {"notes": ["Every transition is moved up by 1.10 eV, which makes the least direct gap 5.71 eV, as in HSE06. The band gap in HSE06 is 5.61 eV, and without phonons nothing is absorbed between the two.", "The transition across r²SCAN+U's least direct gap, at H, is weak: its Kane energy 2|p|²/m is 0.40 eV, as a mean over polarisations (0.60 across c and 0.00 along c). The first transition at that point whose mean Kane energy is 1 eV or more lies 1.31 eV higher. But absorption is strong just above that gap, so the transition across the least direct gap doesn't describe the edge.", "The polarisations' onsets lie close together: their spread, from where one reaches 1 per μm to where all do, is 0.02 eV.", "Up to 13 eV, the mean ε₂, smoothed by 0.1 eV, has 7 peaks, of which the lowest in energy and the most prominent are 1.7 at 6.0 eV, 2.1 at 6.9 eV, 1.8 at 8.3 eV and 2.1 at 9.2 eV."]}, "run_times": {"this_property": ["HSE06 single point with band energies (15 atoms, 18 k-points, bands at 3 k-points, spin-polarised): 48 s on 16 vCPUs (Intel Xeon).", "r²SCAN+U single point with independent-particle optics (15 atoms, 144 k-points, 130 bands, k·p interpolation between the k-points, spin-polarised): 3.9 min on 4 vCPUs (Intel Xeon).", "r²SCAN+U single point with independent-particle optics (15 atoms, 144 k-points, 1 k-point for the optics, 41 empty bands, spin-polarised): 2.8 min on 4 vCPUs (Intel Xeon).", "Together these used 40 vCPU-minutes."]}}